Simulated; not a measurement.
{"formula": "Rb2LaNb2O7", "space_group": "Cmcm", "property": "band gap", "method": {"name": "HSE06, without phonons or spin–orbit coupling", "program": "dft", "known_error": "In our tests HSE06 closed several narrow gaps, of up to 0.3 eV, and an optical one of 0.75 eV. A zero can also be false where the real crystal has a lower symmetry."}, "notes": ["The calculation keeps the crystal's symmetry, so it could miss a gap that needs orbitals or charges to order, or atoms to pair."], "structure": {"cell": {"a": 22.422, "b": 5.706, "c": 5.691}, "sites": [["Rb", "8g", 0.1919, 0.2347, 0.25], ["La", "4c", 0, 0.2392, 0.25], ["Nb", "8g", 0.0935, 0.7487, 0.25], ["O", "4c", 0, 0.802, 0.25], ["O", "8e", 0.0878, 0, 0], ["O", "8e", 0.4271, 0, 0], ["O", "8g", 0.1754, 0.7242, 0.25]], "relaxed_in": "r²SCAN", "starting_structure": "a calculated one from the Materials Project"}, "values": {"band_gap_eV": 0.0}, "ground_state": {"method": "r²SCAN", "program": "dft", "energy_above_hull_meV_per_atom": 0, "band_gap_eV": 0.0, "magnetic_order": "none"}, "notes_on_the_results": {"notes": ["The remaining notes are on the crystal's structure and ground state.", "The ground state's Fermi level lies about 1.3 eV above a gap of about 2.6 eV, with 2 electrons between them for every 24 atoms."]}, "run_times": {"this_property": ["HSE06 single point with band energies (24 atoms, 60 k-points, bands at 6 k-points): 7.3 min on 16 vCPUs (AMD EPYC).", "HSE06 single point (24 atoms, 60 k-points): 4.3 min on 16 vCPUs (AMD EPYC).", "Together these used 3.1 vCPU-hours."]}}